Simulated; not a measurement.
{"formula": "YZr2Rh", "space_group": "P4mm", "property": "Bader charges", "method": {"name": "r²SCAN, with Bader's analysis of the density", "program": "our DFT code", "known_error": "In our tests on over 100 crystals, our DFT code's and VASP's mean charges of an element differed by 0.01 e in the median, and by about 0.3 e at most, in perchlorates, where our DFT code's match a calculation with all the electrons."}, "notes": ["Sites are numbered by element in the order of the structure's list, and are given only where an element's atoms differ by 0.05 e or more.", "A Bader charge is not an oxidation state: in a salt it's usually smaller, and in an alloy it also counts how the atoms share the space.", "Our own script averages the atoms' charges, and gives any maximum of the density on a bond between two like atoms of a non-metal or metalloid to those atoms.", "Electrons between the atoms, as in an electride, count as an atom's unless the density has a maximum there."], "caution": "The crystal's structure or ground state is in some doubt; see the notes after the results.", "structure": {"cell": {"a": 3.365, "c": 7.848}, "sites": [["Y", "1a", 0, 0, 0], ["Zr", "1a", 0, 0, 0.4218], ["Zr", "1b", 0.5, 0.5, 0.6833], ["Rh", "1b", 0.5, 0.5, 0.2333]], "relaxed_in": "r²SCAN", "starting_structure": "a calculated one from the Alexandria database"}, "values": {"mean_charges_e": {"Y": 1.29, "Zr": 0.29, "Rh": -1.87}, "charges_of_unlike_sites_e": {"Zr1": 0.95, "Zr2": -0.36}, "mean_basin_volumes_Å3": {"Y": 17.7, "Zr": 22.7, "Rh": 25.8}}, "ground_state": {"method": "r²SCAN", "program": "our DFT code", "energy_above_hull_meV_per_atom": 122, "magnetic_order": "ferromagnetic", "kind_of_order_is_decided_in_this_method": false}, "notes_on_the_results": {"notes": ["The remaining notes are on the crystal's structure and ground state.", "The magnetic order is undecided, since the lowest states are too close to rank with confidence. DFT often gives a metal weak moments that the real one lacks, so this one's may not be real."]}, "run_times": {"this_property": ["Our DFT code, r²SCAN single point with Bader charges (4 atoms, 2,352 k-points, spin-polarised): 94 s on 4 vCPUs (Intel Xeon)."]}}